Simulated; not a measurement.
{"formula": "BaCuRuF7", "space_group": "Cc", "property": "effective masses", "method": {"name": "r²SCAN without spin–orbit coupling or phonons, as the bare bands' conductivity masses, averaged over each edge's carriers at 300 K", "program": "The DFT code and BoltzTraP2 26.3.1"}, "notes": ["A carrier's mass is the harmonic mean over directions.", "The distance to the next band is the least at one k-point, among the states within 0.1 eV of the edge.", "A density-of-states mass is that of one band with both spins which would hold as many carriers.", "The moments are held in their order, which a real crystal may have lost at 300 K. Another order, even of nearly the same energy, can halve or double a heavy mass.", "Values are capped at 50 mₑ. A heavier mass is only rough, and the interpolation's noise can make it far too light.", "Coordinates of k are in the reciprocal axes of the conventional cell.", "The remaining notes are on the crystal's structure and ground state.", "r²SCAN can choose the wrong magnetic order, or give one to a crystal that really has none."], "caution": "Some of these results are doubtful; see the notes after them.", "values": {"electron_mass_mₑ": 26, "electron_masses_by_direction_mₑ": {"at 3° from c": 16, "at 3° from the normal to the bc plane": 22, "along b": "over 50"}, "electron_density_of_states_mass_mₑ": 13, "effective_density_of_conduction_states_at_300_K_per_cm3": 1.2e+21, "conduction_bottom_at": "zone-boundary point k = (0, 1, 0)", "distance_to_the_next_conduction_band_of_its_spin_eV": 0.0, "distance_to_the_conduction_bottom_of_the_other_spin_eV": 1.39, "hole_mass_mₑ": 41, "hole_masses_by_direction_mₑ": {"at 4° from the normal to the ab plane": 28, "along b": 44, "at 4° from a": "over 50"}, "hole_density_of_states_mass_mₑ": 14, "effective_density_of_valence_states_at_300_K_per_cm3": 1.4e+21, "valence_top_at": "near k = (0.44, 0, −0.25)", "distance_to_the_next_valence_band_of_its_spin_eV": 0.0, "distance_to_the_valence_top_of_the_other_spin_eV": 0.41}, "structure": {"cell": {"a": 10.822, "b": 10.066, "c": 5.642, "beta": 119.44}, "sites": [["Ba", "4a", 0, 0.1818, 0], ["Cu", "4a", 0.1906, 0.404, 0.6244], ["Ru", "4a", 0.3185, 0.1151, 0.8638], ["F", "4a", 0.0132, 0.3105, 0.5169], ["F", "4a", 0.1248, 0.4253, 0.2386], ["F", "4a", 0.1286, 0.0493, 0.7466], ["F", "4a", 0.2608, 0.2852, 0.9731], ["F", "4a", 0.265, 0.1936, 0.5095], ["F", "4a", 0.3749, 0.457, 0.7252], ["F", "4a", 0.3749, 0.0554, 0.2415]], "relaxed_in": "r²SCAN", "starting_structure": "a calculated one from the Open Quantum Materials Database"}, "ground_state": {"method": "r²SCAN", "program": "dft", "energy_above_hull_meV_per_atom": 39, "magnetic_order": "ferromagnetic"}, "notes_on_the_results": {"notes": ["The conduction band comes within 0.02 eV of its bottom at Γ too.", "Electrons, whose edge lies at the zone-boundary point k = (0, 1, 0): 15.8 mₑ at 3° from c, 22.4 at 3° from the normal to the bc plane and 140 along b, with a harmonic mean of 26.2. Their band comes within 0.02 eV of that edge at Γ, where the gap counts as direct. Their density-of-states mass, that of one band with both spins which would hold as many carriers as all their valleys do, is 13.0 mₑ. At the edge's own wavevector, the next band of its spin lies 0.16 eV higher. Among the states within 0.1 eV of the edge, that vertical distance falls to zero. The other spin's edge lies about 1.39 eV higher.", "The valence band comes within 0.02 eV of its top at Γ too.", "Holes, whose edge lies at a point near k = (0.44, 0, −0.25): 28.2 mₑ at 4° from the normal to the ab plane, 43.7 along b and 71 at 4° from a, with a harmonic mean of 41.3. Their band comes within 0.02 eV of that edge at Γ, where the gap counts as direct. Their density-of-states mass, that of one band with both spins which would hold as many carriers as all their valleys do, is 14.4 mₑ. At the edge's own wavevector, the next band of its spin lies 0.10 eV lower. Among the states within 0.1 eV of the edge, that vertical distance falls to zero. The other spin's edge lies about 0.41 eV lower.", "The gap of these bands, 0.64 eV, is well under HSE06's, 2.65, but HSE06 can overstate the gaps of such compounds, so either may be the nearer.", "The remaining notes are on the crystal's structure and ground state.", "Without a U, the gap in r²SCAN of a compound with moments on an open d shell can be several times too narrow.", "The ground state leaves out spin–orbit coupling, which is strong on Ru, and can change or remove the moments, and with them the order and any gap."], "on_the_method": {"known_error": "We have no test on magnets or on bands as narrow as its electrons' and holes', whose masses depend strongly on the functional, and whose real carriers often hop as small polarons."}}, "run_times": {"this_property": ["r²SCAN single point with band energies, 5 runs (20 atoms, 144 k-points, spin-polarised): from 40 s (bands at 2 k-points) to 2.3 min (bands at 320 k-points) on 16 vCPUs (AMD EPYC), summing to 7.3 min.", "BoltzTraP2, band interpolation and Boltzmann transport (20 atoms, 10 bands, 155 irreducible k-points): 7 s on 4 vCPUs (AMD EPYC).", "Together these used 2.0 vCPU-hours."]}}